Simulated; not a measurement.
{"formula": "AgCuF3", "space_group": "P6_3/mmc", "property": "magnetic ground state among collinear orders", "method": {"name": "r²SCAN", "program": "dft", "known_error": "On insulators without a U in our tests, it told rightly whether a magnet has a net moment or is an antiferromagnet in 124 of 135, missed measured ordered moments by 0.4 μB on average, and gave an order to 9 of 22 that really have none. Its competing phases and elements may have used any of our builds. Put on one zero, their energies agreed within 0.13 meV per atom in nine of ten, but about one magnetic run in fifty ended in another state."}, "notes": ["The moments are spins alone, and a site's is that within a sphere whose radius is about 0.4 of its atom's shortest bond.", "A label such as F2 counts that element's sites, in the structure's order.", "The nearest spins form triangles, whose three spins can't all be opposed. So a non-collinear order, which this search leaves out, may be lower."], "caution": "Some of these results are doubtful; see the notes after them.", "values": {"magnetic_order": "antiferromagnetic", "kind_of_order_is_decided_in_this_method": true, "net_moment_μB_per_formula_unit": 0.0, "site_moments_μB": {"Cu": [0.71, -0.71], "F2": [0.06, -0.06]}, "list_of_orders": [{"order": "spins opposed in 2/3 of the Cu–Cu pairs at 3.57 Å, 1/3 at 6.18 Å and 1/3 at 6.65 Å", "energy_meV_per_magnetic_atom": -10.1}, {"order": "the ground state's order (spins opposed in 2/3 of the Cu–Cu pairs at 3.57 Å, 2/3 at 6.18 Å and 1/3 at 6.65 Å)", "energy_meV_per_magnetic_atom": -10.0}, {"order": "spins opposed in 2/3 of the Cu–Cu pairs at 3.57 Å, 2/3 at 6.18 Å and half at 6.65 Å", "energy_meV_per_magnetic_atom": -9.7}, {"order": "spins opposed in 2/3 of the Cu–Cu pairs at 3.57 Å, 2/3 at 6.18 Å and 2/3 at 6.65 Å", "energy_meV_per_magnetic_atom": -9.4}, {"order": "parallel spins", "energy_meV_per_magnetic_atom": 0}]}, "structure": {"cell": {"a": 3.567, "c": 12.639}, "sites": [["Ag", "2a", 0, 0, 0], ["Cu", "2c", "1/3", "2/3", 0.25], ["F", "2b", 0, 0, 0.25], ["F", "4f", "1/3", "2/3", 0.1036]], "relaxed_in": "r²SCAN", "starting_structure": "a calculated one from the Alexandria database"}, "ground_state": {"method": "r²SCAN", "program": "dft", "energy_above_hull_meV_per_atom": 56}, "notes_on_the_results": {"notes": ["By their coarse meshes of k-points, the list's energies can be several meV off.", "The crystal lies 56 meV per atom above another structure of this formula, one from the Materials Project in space group P-1.", "Spins are opposed in 2/3 of the Cu–Cu pairs at 3.57 Å. The spins form (100) layers 1.0 to 2.1 Å apart, two up and two down.", "No state is clearly lower than this one, of those found from eight collinear starts. The list's distances and energies, per Cu, are from rougher runs with fewer k-points, on the structure relaxed from parallel spins. With the full k-points, and relaxed only where that promised a gain, this state lies 9.8 meV per Cu below parallel spins. Relaxing this order promised next to no gain, so its structure is the one to which the parallel start relaxed. The list leaves out further states, from −0.5 up.", "Without a U, the gap in r²SCAN of a compound with moments on an open d shell can be several times too narrow."]}}